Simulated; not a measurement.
{"material": "PtTeSe on Cu₂WS₄", "family": "stacked monolayers of unlike semiconductors", "design": {"first": "Cu2WS4", "second": "PtTeSe"}, "what": "The band offsets of one monolayer on another. The barrier for an electron is the second sheet's conduction edge less the first's, and for a hole the first's valence edge less the second's. Where a sheet's two faces are of different elements, the one named last faces the other sheet. A polar sheet's free structure may be given either way up. No sheet's stability was tested. Structures are Cartesian, in Å.", "method": "The programs are VASP 6.6.1 (our patched build r9) and our DFT code, both without spin polarisation. Each free sheet is relaxed in r²SCAN+rVV10 in VASP, within its structure type, after a rough relaxation in PBEsol. Its band edges against the vacuum are from HSE06 in VASP, plus a shift by spin–orbit coupling. Its r²SCAN edges, which are given for comparison, are also VASP's, without the coupling. For Cu₂WS₄, the spin–orbit shift is from r²SCAN in VASP. For PtTeSe, the spin–orbit shift is from r²SCAN in VASP. The rise in the vacuum level across PtTeSe is from HSE06 in VASP, without the coupling. A slightly strained common cell gives the spacing, the binding and the dipole that joining makes, which is added to the offsets. The stack is relaxed in r²SCAN+rVV10 in VASP, with no dipole correction, and then in our DFT code, with a dipole correction, to forces of 0.03 eV/Å. Its binding and dipole are from single points in r²SCAN+rVV10 in our DFT code, with a dipole correction and without spin–orbit coupling. The common cell stands for a twisted or incommensurate stack, on which the spacing and binding depend. The sheets' mixing of states and screening of each other are left out, as are excitons, and an alloy is one ordered cell. The check against measurements used only VASP, with spin–orbit shifts from r²SCAN, so the steps in our DFT code are untested against measurement.", "check_against_measurements": {"summary": "No barrier for electrons was scored against a measurement in this family. Five between dichalcogenides of Mo, W or Pt were missed by 0.07 eV on average (Baranowski 2017, Li 2021, Catanzaro 2023, Zhao 2024, Zhang 2025). The one that was found for another sheet, from MoS₂ into BN, is converted from two measurements for holes that disagree (Xing 2020, Huberich 2026), and the calculation is 1.3 eV under their mean. The barrier for holes failed its check, mostly through doubtful measurements that it missed by up to 2.8 eV, as from WSe₂ into SnS₂ (Zribi 2019). It was 0.4 to 0.5 eV too small into BN from three dichalcogenides (Ulstrup 2019, Sushko 2020, Magorrian 2022), and 0.4 too large from MoSe₂ into PbI₂ (Xiao 2020). From WS₂ into GaS it is 0.97 eV, against 0.58 for stoichiometric GaS and 0.92 for a sulphur-poor film (Lu 2021). The least change below is a guess from those misses. No binding energy was checked.", "properties": {"barrier for electrons": {"bar": "unchecked", "least_change_taken_as_resolved": "0.6 eV"}}, "failed": {"barrier for holes": "an error in a change of 1.12 eV, against a bar of 0.35 and 1.07 for predicting no change, mostly through three doubtful measurements among nine"}}, "caution": "Some of these results are doubtful; see the notes after them.", "first": {"name": "Cu2WS4", "formula": "Cu2WS4", "structure_type": "tetrahedra that share edges", "edges_against_the_facing_vacuum_eV": {"r2SCAN": {"valence": -5.864, "conduction": -4.085}, "HSE06": {"valence": -6.38, "conduction": -3.859}, "HSE06_with_spin_orbit_shift": {"valence": -6.376, "conduction": -3.891}}, "edges_in_this_cell's_zone": ["0.82 Å⁻¹ from Γ", "0.06 Å⁻¹ from Γ"], "gap_eV": 2.485, "least_direct_gap_eV": 2.894, "vacuum_rise_from_far_to_facing_side_eV": 0.0, "before_relaxing": {"symbols": ["Cu", "S", "S", "W", "S", "S", "Cu"], "cell": [[5.444, 0.0, 0.0], [0.0, 5.444, 0.0], [0.0, 0.0, 16.394408]], "positions": [[2.722, 0.0, 8.197204], [1.296216, 1.296216, 7.0], [4.147784, 1.296216, 9.394408], [0.0, 0.0, 8.197204], [1.296216, 4.147784, 9.394408], [4.147784, 4.147784, 7.0], [0.0, 2.722, 8.197204]]}, "relaxed": {"symbols": ["Cu", "S", "S", "W", "S", "S", "Cu"], "cell": [[5.394878, 0.0, 0.0], [0.0, 5.394878, 0.0], [0.0, 0.0, 16.58232]], "positions": [[2.697439, 0.0, 8.29116], [1.288428, 1.288428, 7.0], [4.10645, 1.288428, 9.58232], [0.0, 0.0, 8.29116], [1.288428, 4.10645, 9.58232], [4.10645, 4.10645, 7.0], [0.0, 2.697439, 8.29116]]}}, "second": {"name": "PtTeSe", "formula": "PtTeSe", "structure_type": "octahedra, like CdI₂", "edges_against_the_facing_vacuum_eV": {"r2SCAN": {"valence": -5.848, "conduction": -4.722}, "HSE06": {"valence": -5.997, "conduction": -4.565}, "HSE06_with_spin_orbit_shift": {"valence": -5.727, "conduction": -4.596}}, "edges_in_this_cell's_zone": ["Γ", "0.82 Å⁻¹ from Γ"], "gap_eV": 1.131, "least_direct_gap_eV": 1.656, "vacuum_rise_from_far_to_facing_side_eV": 0.883, "before_relaxing": {"symbols": ["Se", "Pt", "Te"], "cell": [[3.6608, 0.0, 0.0], [-1.8304, 3.170346, 0.0], [0.0, 0.0, 17.188142]], "positions": [[-0.0, 2.113564, 7.0], [0.0, 0.0, 8.444454], [1.8304, 1.056782, 10.188142]]}, "relaxed": {"symbols": ["Se", "Pt", "Te"], "cell": [[3.832608, 0.0, 0.0], [-1.916304, 3.319136, 0.0], [0.0, 0.0, 16.727501]], "positions": [[-0.0, 2.212757, 7.0], [-0.0, 0.0, 8.309944], [1.916304, 1.106379, 9.727501]]}}, "alignment": "type I, with both carriers lowest in PtTeSe", "barriers_from_first_into_second_eV": {"electron": -0.62, "hole": -0.733}, "stack": {"principal_strains": [[0.0223, 0.0023], [-0.0023, -0.0209]], "spacing_A": 3.09, "rigid_binding_meV_per_A2": 14.75, "rise_of_second_sheet_by_the_dipole_eV": 0.084, "before_relaxing": {"symbols": ["Cu", "S", "S", "W", "S", "S", "Cu", "Cu", "S", "S", "W", "S", "S", "Cu", "Cu", "S", "S", "W", "S", "S", "Cu", "Cu", "S", "S", "W", "S", "S", "Cu", "Cu", "S", "S", "W", "S", "S", "Cu", "Se", "Pt", "Te", "Se", "Pt", "Te", "Se", "Pt", "Te", "Se", "Pt", "Te", "Se", "Pt", "Te", "Se", "Pt", "Te", "Se", "Pt", "Te", "Se", "Pt", "Te", "Se", "Pt", "Te", "Se", "Pt", "Te", "Se", "Pt", "Te", "Se", "Pt", "Te"], "cell": [[7.647384, 0.0, 0.0], [-3.823692, 19.49883, 0.0], [0.0, 0.0, 22.648821]], "positions": [[-1.911846, 13.649181, 8.29116], [-0.0, 13.736346, 7.0], [-1.997311, 11.699298, 9.58232], [-0.0, 15.599064, 8.29116], [1.997311, 11.699298, 9.58232], [-0.0, 9.66225, 7.0], [1.911846, 13.649181, 8.29116], [1.911846, 9.749415, 8.29116], [3.823692, 9.83658, 7.0], [1.826381, 7.799532, 9.58232], [3.823692, 11.699298, 8.29116], [5.821003, 7.799532, 9.58232], [3.823692, 5.762484, 7.0], [-1.911846, 9.749415, 8.29116], [5.735538, 5.849649, 8.29116], [-0.0, 5.936814, 7.0], [5.650073, 3.899766, 9.58232], [-0.0, 7.799532, 8.29116], [1.997311, 3.899766, 9.58232], [-0.0, 1.862718, 7.0], [1.911846, 5.849649, 8.29116], [1.911846, 1.949883, 8.29116], [3.823692, 2.037048, 7.0], [1.826381, 0.0, 9.58232], [3.823692, 3.899766, 8.29116], [5.821003, 0.0, 9.58232], [-0.0, 17.461782, 7.0], [5.735538, 1.949883, 8.29116], [1.911846, 17.548947, 8.29116], [3.823692, 17.636112, 7.0], [1.826381, 15.599064, 9.58232], [0.0, 0.0, 8.29116], [-1.826381, 15.599064, 9.58232], [3.823692, 13.562016, 7.0], [-1.911846, 17.548947, 8.29116], [0.309999, 15.335757, 12.92132], [-1.601846, 16.419025, 14.231264], [-1.601846, 14.252488, 15.648821], [4.133691, 15.335757, 12.92132], [2.221846, 16.419025, 14.231264], [2.221846, 14.252488, 15.648821], [2.221845, 12.085952, 12.92132], [0.31, 13.16922, 14.231264], [0.31, 11.002683, 15.648821], [-1.601846, 12.085952, 12.92132], [4.133692, 13.16922, 14.231264], [4.133692, 11.002683, 15.648821], [0.31, 8.836147, 12.92132], [-1.601846, 9.919415, 14.231264], [6.045538, 7.752878, 15.648821], [4.133691, 8.836147, 12.92132], [2.221846, 9.919415, 14.231264], [2.221846, 7.752878, 15.648821], [2.221846, 5.586342, 12.92132], [0.31, 6.66961, 14.231264], [0.31, 4.503073, 15.648821], [6.045537, 5.586342, 12.92132], [4.133692, 6.66961, 14.231264], [4.133692, 4.503073, 15.648821], [4.133692, 2.336537, 12.92132], [2.221846, 3.419805, 14.231264], [2.221846, 1.253268, 15.648821], [0.31, 2.336537, 12.92132], [6.045538, 3.419805, 14.231264], [6.045538, 1.253268, 15.648821], [-1.601846, 18.585562, 12.92132], [0.31, 0.17, 14.231264], [4.133692, 17.502293, 15.648821], [2.221845, 18.585562, 12.92132], [4.133692, 0.17, 14.231264], [0.31, 17.502293, 15.648821]]}, "relaxed": {"symbols": ["Cu", "S", "S", "W", "S", "S", "Cu", "Cu", "S", "S", "W", "S", "S", "Cu", "Cu", "S", "S", "W", "S", "S", "Cu", "Cu", "S", "S", "W", "S", "S", "Cu", "Cu", "S", "S", "W", "S", "S", "Cu", "Se", "Pt", "Te", "Se", "Pt", "Te", "Se", "Pt", "Te", "Se", "Pt", "Te", "Se", "Pt", "Te", "Se", "Pt", "Te", "Se", "Pt", "Te", "Se", "Pt", "Te", "Se", "Pt", "Te", "Se", "Pt", "Te", "Se", "Pt", "Te", "Se", "Pt", "Te"], "cell": [[7.647384, 0.0, 0.0], [-3.823692, 19.49883, 0.0], [0.0, 0.0, 22.654479]], "positions": [[-2.081745, 13.683129, 8.496817], [-0.174746, 13.791707, 7.186294], [-2.189989, 11.701564, 9.713471], [-0.158971, 15.6366, 8.440695], [1.808495, 11.706191, 9.677575], [-0.179891, 9.669886, 7.133105], [1.748612, 13.686437, 8.465148], [1.740835, 9.769838, 8.410257], [3.657906, 9.893724, 7.124376], [1.671603, 7.814397, 9.662533], [3.646293, 11.72211, 8.40739], [5.666791, 7.810109, 9.689806], [3.661108, 5.784747, 7.088364], [-2.089179, 9.763609, 8.438222], [5.56685, 5.881688, 8.398531], [-0.17033, 5.99962, 7.100235], [5.476902, 3.92142, 9.62684], [-0.164218, 7.822883, 8.386437], [1.826046, 3.924044, 9.618592], [-0.171518, 1.854436, 7.054884], [1.751123, 5.884954, 8.383499], [1.737467, 1.991216, 8.34705], [3.65113, 2.102534, 7.053386], [1.648043, 0.078858, 9.656537], [3.653845, 3.932435, 8.335213], [5.640016, 0.077707, 9.642865], [-0.172961, 17.463536, 7.159896], [5.562877, 1.9886, 8.344133], [1.74729, 17.588216, 8.44343], [3.661541, 17.671963, 7.149326], [1.678914, 15.647238, 9.714074], [-0.173673, 0.044545, 8.365086], [-1.970245, 15.645379, 9.748803], [3.664739, 13.582545, 7.174239], [-2.081045, 17.586288, 8.465467], [0.464406, 15.288357, 12.972584], [-1.441493, 16.381744, 14.261491], [-1.429432, 14.223913, 15.774578], [4.289395, 15.28857, 12.971676], [2.381049, 16.381019, 14.261423], [2.392158, 14.222156, 15.775076], [2.398093, 12.149229, 12.955692], [0.480149, 13.149425, 14.320577], [0.46978, 10.891527, 15.65513], [-1.428303, 12.149592, 12.956874], [4.302978, 13.150105, 14.321126], [4.290542, 10.89345, 15.658827], [0.463268, 8.926777, 12.738467], [-1.441784, 9.906977, 14.140445], [6.215764, 7.636985, 15.426001], [4.289882, 8.925318, 12.735329], [2.381748, 9.90647, 14.13855], [2.390819, 7.636713, 15.423152], [2.395366, 5.60034, 12.564425], [0.478433, 6.652218, 13.919903], [0.471171, 4.442335, 15.298057], [6.217977, 5.597982, 12.563071], [4.302693, 6.651919, 13.920907], [4.294654, 4.441582, 15.301032], [4.292134, 2.238347, 12.575287], [2.383901, 3.377106, 13.863222], [2.387805, 1.260162, 15.395921], [0.467488, 2.242509, 12.573961], [6.206945, 3.376849, 13.863817], [6.21283, 1.259584, 15.398205], [-1.432122, 18.449027, 12.786804], [0.475805, 0.118938, 14.021974], [4.291326, 17.539665, 15.63364], [2.390689, 18.447126, 12.78644], [4.300342, 0.117551, 14.025181], [0.469149, 17.535672, 15.63558]]}}, "notes_on_the_results": {"warnings": ["In this cell PtTeSe ripples by 0.5 Å from crest to trough, in r²SCAN+rVV10. The spacing is between the faces' mean heights, and the binding is against the sheets held in that shape. The cell compresses that sheet, which probably enlarges the ripple."]}, "run_times": ["relaxation in r²SCAN+rVV10, in our DFT code (71 atoms): 165 s on 16 vCPUs (AMD EPYC).", "single point in r²SCAN+rVV10, in our DFT code (71 atoms): 52 s on 16 vCPUs (AMD EPYC).", "single point in r²SCAN+rVV10, in our DFT code, 2 runs (35 to 36 atoms): 65 to 96 s each on 8 vCPUs (AMD EPYC, Intel Xeon)."]}